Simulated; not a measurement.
{"formula": "La2Ir3AgAs4", "space_group": "P-4m2", "property": "magnetic ground state among collinear orders", "method": {"name": "r²SCAN", "program": "dft", "known_error": "On metals with no moment on V to Ni or in an f shell in our tests, it told rightly whether a magnet has a net moment or is an antiferromagnet in 4 of 7, gave moments to 7 of 18 that have no magnetic order, and made weak magnets' moments several times too large. Its competing phases and elements may have used any of our builds. Put on one zero, their energies agreed within 0.13 meV per atom in nine of ten, but about one magnetic run in fifty ended in another state."}, "notes": ["The moments are spins alone, and a site's is that within a sphere whose radius is about 0.4 of its atom's shortest bond.", "A label such as Ir1 counts that element's sites, in the structure's order.", "The values leave out spin–orbit coupling."], "caution": "Some of these results are doubtful; see the notes after them.", "structure": {"cell": {"a": 4.419, "c": 9.92}, "sites": [["La", "2g", 0, 0.5, 0.256], ["Ir", "1a", 0, 0, 0], ["Ir", "2g", 0, 0.5, 0.6106], ["Ag", "1b", 0.5, 0.5, 0], ["As", "1c", 0.5, 0.5, 0.5], ["As", "1d", 0, 0, 0.5], ["As", "2g", 0, 0.5, 0.8588]], "relaxed_in": "r²SCAN", "starting_structure": "a calculated one from the Alexandria database"}, "values": {"magnetic_order": "antiferromagnetic", "kind_of_order_is_decided_in_this_method": false, "net_moment_μB_per_formula_unit": 0.0, "site_moments_μB": {"Ir1": [0.15, -0.15]}, "list_of_orders": [{"order": "the ground state's order (spins opposed in all of the Ir1–Ir1 pairs at 9.92 Å)", "energy_meV_per_magnetic_atom": -3.7}, {"order": "parallel spins", "energy_meV_per_magnetic_atom": -2.2}, {"order": "no moments", "energy_meV_per_magnetic_atom": 0}]}, "ground_state": {"method": "r²SCAN", "program": "dft", "energy_above_hull_meV_per_atom": 78}, "notes_on_the_results": {"notes": ["By their coarse meshes of k-points, the list's energies can be several meV off.", "The magnetic order is undecided, since the lowest states are too close to rank with confidence. The values are for one of them. Spins are parallel out to 9.88 Å, and opposed in all of the Ir1–Ir1 pairs at 9.92 Å and in all at 10.86 Å. The spins form alternating (001) layers, 9.9 Å apart. Only some starts reach its moments, and DFT often gives such a metal moments that the real one lacks, so this one's may not be real.", "This is the lowest state found from eight collinear starts. The list's distances and energies, per magnetic atom, are from rougher runs with fewer k-points, on the structure relaxed from parallel spins. With the full k-points, and relaxed only where that promised a gain, this state lies 3.7 meV per magnetic atom below the state without moments. Relaxing this order promised next to no gain, so its structure is the one to which the parallel start relaxed. The atoms that count as magnetic here are 1/3 of the Ir."]}}